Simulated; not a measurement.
{"formula": "WC", "space_group": "P-6m2", "property": "lattice thermal conductivity", "of": {"temperature_K": 300}, "method": {"name": "the phonons' Boltzmann equation with three-phonon, four-phonon and isotope scattering but none by electrons, and wave-like tunnelling between branches, on forces from r²SCAN", "program": "The DFT code, phono3py 4.13 and FourPhonon 1.3, with our own scripts for the force constants", "known_error": "In our test on six metals, against the lattice's part in published calculations that have the electrons' scattering, three came within 15% and three were about 2 to 4 times too high, and four carbides and nitrides that we checked for their high values were 4 to 9 times too high."}, "notes": ["The conductivity is a mean over directions, for the perfect lattice as it is at 0 K, whether or not that survives to this temperature.", "The force constants were fitted to the forces in 86 randomly displaced supercells, without the long-range forces of Born charges, which need a gap.", "In r²SCAN the crystal has no gap, or one of under 0.1 eV. Heat that electrons carry, which is most of a good metal's, is left out, and so is their scattering of phonons. In our test, InAs, InSb and black phosphorus, whose calculated gaps are under 0.1 eV, came within 13% of their measured conductivities. Cu, TiC and θ-TaN came within 15% of the lattice's part in published calculations that have that scattering, but W was 4 times as high. Al was about 2 to 3.5 times as high as published even without it.", "The strongest bonds set the cubic forces' share, which says little of a loosely held atom.", "The carriers' medians are weighted by the heat that each mode carries, and that of the free path needn't be the product of the other two. These medians follow whichever modes still carry the heat, so more scattering can raise them.", "Branches are counted from the lowest at each wavevector.", "The phonons' mesh has 10,143 wavevectors, and a listed mode's share of the heat is that of all its equivalent wavevectors together. The modes nearest Γ also stand for the longer waves that the mesh misses, so their shares, and those of the lowest frequencies, depend on the mesh.", "The grains' walls are taken to scatter every phonon.", "The heat capacity and the diffusivity too are the vibrations' alone.", "The supercells' electrons are smeared by 0.2 eV, which weakens any anomaly that comes from the Fermi surface.", "Wavevectors q are in the reciprocal axes of the conventional cell.", "The values leave out spin–orbit coupling."], "caution": "Some of these results are doubtful; see the notes after them.", "structure": {"cell": {"a": 2.912, "c": 2.836}, "sites": [["W", "1a", 0, 0, 0], ["C", "1d", "1/3", "2/3", 0.5]], "relaxed_in": "r²SCAN", "starting_structure": "a measured one from the Crystallography Open Database"}, "values": {"conductivity_W_per_m_K": 420, "conductivity_by_axis_W_per_m_K": {"a": 400, "b": 400, "c": 450}, "isotopically_pure_conductivity_W_per_m_K": 1400, "conductivity_in_100_nm_grains_W_per_m_K": 76, "lattice_thermal_diffusivity_mm2_per_s": 150, "isochoric_heat_capacity_MJ_per_m3_K": 2.79, "heat_carriers": {"median_free_path_nm": 530, "median_speed_km_per_s": 3.3, "median_lifetime_ps": 110, "percent_of_heat_capacity_that_carries_half_the_heat": 6.7}, "frequency_below_which_heat_is_carried_cm-1": {"50%": 159, "90%": 223}, "percent_of_heat_by_frequency_cm-1": {"0 to 50": 4, "50 to 75": 2, "75 to 100": 6, "100 to 125": 12, "125 to 150": 18, "150 to 175": 22, "175 to 200": 17, "200 to 225": 9, "225 to 250": 5, "over 250": 4}, "percent_of_heat_by_branch": {"1": 31, "2": 34, "3": 33, "4": 1, "5": 1, "6": 0}, "modes_that_carry_the_most_heat": [{"branch": 3, "at": "q = (1/21, 0, 0)", "equivalent_wavevectors": 6, "frequency_cm-1": 43, "speed_km_per_s": 6.8, "lifetime_ps": 570, "percent_of_heat": 1.4}, {"branch": 3, "at": "q = (1/7, 1/21, 1/23)", "equivalent_wavevectors": 24, "frequency_cm-1": 148, "speed_km_per_s": 5.4, "lifetime_ps": 200, "percent_of_heat": 0.9}, {"branch": 3, "at": "q = (1/21, 0, 3/23)", "equivalent_wavevectors": 12, "frequency_cm-1": 124, "speed_km_per_s": 7.0, "lifetime_ps": 190, "percent_of_heat": 0.7}, {"branch": 3, "at": "q = (2/21, 1/21, 1/23)", "equivalent_wavevectors": 24, "frequency_cm-1": 114, "speed_km_per_s": 5.9, "lifetime_ps": 100, "percent_of_heat": 0.7}, {"branch": 2, "at": "q = (1/21, 0, 1/23)", "equivalent_wavevectors": 12, "frequency_cm-1": 38, "speed_km_per_s": 4.6, "lifetime_ps": 330, "percent_of_heat": 0.6}, {"branch": 2, "at": "q = (2/21, 1/21, 3/23)", "equivalent_wavevectors": 24, "frequency_cm-1": 103, "speed_km_per_s": 4.2, "lifetime_ps": 220, "percent_of_heat": 0.6}, {"branch": 3, "at": "q = (1/7, 1/21, 0)", "equivalent_wavevectors": 12, "frequency_cm-1": 145, "speed_km_per_s": 5.5, "lifetime_ps": 260, "percent_of_heat": 0.6}, {"branch": 3, "at": "q = (1/21, 0, 4/23)", "equivalent_wavevectors": 12, "frequency_cm-1": 158, "speed_km_per_s": 6.5, "lifetime_ps": 180, "percent_of_heat": 0.6}], "heat_capacity_weighted_anharmonic_linewidth_percent_of_frequency": 0.044, "cubic_forces_at_classical_thermal_displacements_percent_of_harmonic": 9, "four_phonon_percent_of_heat_carrying_phonons_scattering": 4, "tunnelling_percent_of_conductivity": 0}, "measured": ["Measured: thermal conductivity 120 W/(m K) (ceramic, typical value).", "Measured: thermal conductivity 120 W/(m K) (293 K).", "Measured: thermal conductivity 1.21 W/(cm K) (simple hexagonal).", "Measured: thermal conductivity 117 W/(m K) (293 K).", "Measured: thermal conductivity 121.42 W/(m K) (hexagonal)."], "ground_state": {"method": "r²SCAN", "program": "dft", "energy_above_hull_meV_per_atom": 0, "magnetic_order": "none"}, "notes_on_the_results": {"notes": ["Its phonons live so long that scattering by electrons, which is left out, may well dominate. So the conductivity may be several times too high, and fall too fast with temperature.", "The conductivity would be 8% higher without four-phonon scattering, and 27% lower in the relaxation-time approximation.", "A separate calculation of its harmonic spectrum, by frozen waves, found no imaginary mode at its own wavevectors."]}, "run_times": {"this_property": ["Drawing of randomly displaced supercells: 1 s on 4 vCPUs (Intel Xeon).", "r²SCAN single point, 84 runs: from 9 s (20 atoms, 90 k-points) to 43 s (30 atoms, 180 k-points) on 16 vCPUs, summing to 23 min.", "r²SCAN single point, 6 runs: from 30 s (16 atoms, 90 k-points) to 36 s (18 atoms, 81 k-points) on 4 vCPUs (Intel Xeon), summing to 3.4 min.", "phono3py and FourPhonon, phonon Boltzmann transport with three-phonon scattering and randomly sampled four-phonon processes, after a fit of force constants to given forces (2 atoms, 10,143 three-phonon q-points): 7.8 min on 16 vCPUs (AMD EPYC).", "Together these used 8.4 vCPU-hours."]}}